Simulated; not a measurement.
{"formula": "Na2LiNpBr6", "space_group": "R3", "property": "magnetic ground state among collinear orders", "method": {"name": "r²SCAN+rVV10", "program": "dft", "known_error": "On compounds of Ce, Yb and the actinides in our tests, it told rightly whether a magnet has a net moment or is an antiferromagnet in 29 of 41, and gave moments to 30 of 43 that have no magnetic order."}, "notes": ["The moments are spins alone, and a site's is that within a sphere whose radius is about 0.4 of its atom's shortest bond.", "The values with spin–orbit coupling rest on a further run, with no atom moved and the spins started along c. All the others leave it out. A small change in an actinide's spin doesn't show that the coupling matters little.", "A partly filled 5f shell has several states in r²SCAN, and a calculation can end in one that is up to 0.1 eV per atom above the lowest, with another gap and another ranking of the magnetic orders.", "The moments on neptunium are the spins alone, without the orbital moment, which opposes the spin and is usually as large or larger. The real moments on neptunium, and their order, may be quite different, or they may vanish.", "r²SCAN puts the filled 5f levels of neptunium too high and the empty ones too low, so the real gap may be much wider than r²SCAN's, as it was by 1.5 to 2 eV in our tests of three dioxides."], "caution": "Some of these results are doubtful; see the notes after them.", "structure": {"cell": {"a": 7.196, "c": 19.681}, "sites": [["Na", "3a", 0, 0, 0], ["Na", "3a", 0, 0, 0.4978], ["Li", "3a", 0, 0, 0.1986], ["Np", "3a", 0, 0, 0.692], ["Br", "9b", 0.0287, 0.6877, 0.2654], ["Br", "9b", 0.0391, 0.3536, 0.7707]], "relaxed_in": "r²SCAN+rVV10", "starting_structure": "a calculated one from the Alexandria database"}, "values": {"magnetic_order": "ferromagnetic", "kind_of_order_is_decided_in_this_method": false, "net_moment_μB_per_formula_unit": 4.0, "magnetisation_T": 0.16, "site_moments_μB": {"Np": 3.75}, "with_spin_orbit": {"sizes_of_spin_moments_μB": {"Np": 3.62}, "net_spin_moment_μB_per_formula_unit": 3.88}, "without_it_on_the_same_k_points": {"sizes_of_spin_moments_μB": {"Np": 3.75}, "net_spin_moment_μB_per_formula_unit": 4.0}, "list_of_orders": [{"order": "spins opposed in 2/3 of the Np–Np pairs at 7.20 Å and 2/3 at 7.77 Å", "energy_meV_per_magnetic_atom": -0.4}, {"order": "spins opposed in none of the Np–Np pairs at 7.20 Å and all at 7.77 Å", "energy_meV_per_magnetic_atom": -0.3}, {"order": "spins opposed in 2/3 of the Np–Np pairs at 7.20 Å and 1/3 at 7.77 Å", "energy_meV_per_magnetic_atom": -0.2}, {"order": "parallel spins", "energy_meV_per_magnetic_atom": 0}]}, "ground_state": {"method": "r²SCAN+rVV10", "program": "dft", "energy_above_hull_meV_per_atom": 49}, "notes_on_the_results": {"notes": ["By their coarse meshes of k-points, the list's energies can be several meV off.", "The magnetic order is undecided, since the lowest states are too close to rank with confidence. One of them has opposed spins and no net moment, and the values are for another. The spins lie 7.2 Å or more apart and hardly couple, so they would be paramagnetic at all but the lowest temperatures.", "This is the lowest state found from four collinear starts. The list's distances and energies, per Np, are from rougher runs with fewer k-points, on the structure relaxed from parallel spins. With the full k-points, and relaxed only where that promised a gain, the best other state lies 0.2 meV per Np higher."]}}